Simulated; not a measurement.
{"formula": "V3Zn", "space_group": "Cmmm", "property": "magnetocrystalline anisotropy and orbital moments", "method": {"name": "r²SCAN with spin–orbit coupling, in the projected form, by second variation, summed by tetrahedra", "program": "dft", "known_error": "On 20 ferromagnetic metals in our tests, given their measured structures and orders, it had the measured easy direction for 16 and the anisotropy constant within a factor of two for 10, but another order can reverse its sign. r²SCAN has no unique form for spins that can tilt. On 60 random magnets with small cells, in the DFT code but with smearing, older PAW data and coarser k-meshes, the spin–orbit part in its multicollinear form, which we trust less, differed from the projected form's by a median of 21%, and had the other sign for 6. In the projected form, second variation came within 10% of self-consistent runs for 56 of the 58 of those that had both."}, "notes": ["The anisotropy is for 0 K, and includes the dipolar energy. We haven't tested the orbital moments against measurements."], "caution": "The crystal's structure or ground state is in some doubt; see the notes after the results.", "structure": {"cell": {"a": 3.118, "b": 3.973, "c": 8.647}, "sites": [["V", "2a", 0, 0, 0], ["V", "4l", 0, 0.5, 0.2466], ["Zn", "2d", 0, 0, 0.5]], "relaxed_in": "r²SCAN", "starting_structure": "a calculated one from the Alexandria database"}, "values": {"anisotropy_constant_MJ_per_m3": 0.011, "anisotropy_energy_meV_per_magnetic_atom": 0.0018, "easy_axis": "b", "hard_axis": "c", "direction_is_clear_of_the_k_point_error": true, "orbital_moments_μB": {"spins along b": {"V1": -0.003, "V2": -0.014}, "spins along a": {"V1": 0.0, "V2": -0.01}}}, "ground_state": {"method": "r²SCAN", "program": "dft", "energy_above_hull_meV_per_atom": null, "magnetic_order": "antiferromagnetic", "kind_of_order_is_decided_in_this_method": false}, "notes_on_the_results": {"notes": ["In the calculated order, spins are opposed in all of the V2–V2 pairs at 2.53 Å and in none at 3.12 Å. An element's sites are numbered as they come in the structure. The real crystal's pattern can be another.", "Spin–orbit coupling is added to the collinear state by second variation. In r²SCAN the spin moments within atomic spheres are V1 ±0.06, V2 ±0.63 μB.", "The easiest direction is b. Spins along a cost 0.0018 meV per magnetic atom more, and along c, the hardest, 0.0025. The barrier between the first two is K = 0.0110 MJ/m³, to within about 0.0021 from the k-points and how they are summed.", "In meV per magnetic atom, the energy along a less that along b is made of +0.0063 from spin–orbit coupling in second variation with smearing, +0.0004 from removing the smearing and −0.0049 from the dipolar fields between the atoms (without a sample's shape). Half the change in each element's spin–orbit energy is V +0.0058, Zn +0.0006. That splits what two elements cause together equally between them, and would add up to the first part if second order were exact.", "Orbital moments are means over a site's atoms, projected on orthogonalised (Löwdin) atomic orbitals, in second variation, and positive where parallel to the atom's spin.", "The dipolar part is summed over the spin density of the run without spin–orbit coupling. It leaves out each atom's field on itself, taking an atom to be all the points that lie nearest to it. With touching spheres as the atoms, it would be −0.0054 meV per magnetic atom, in place of −0.0049.", "In its projected form, r²SCAN sees the spin density only along the direction that is being tested, so a tilt of the spins away from that direction has no exchange field.", "The finest k-mesh has 3,200 points. The directions' energies are summed on it by tetrahedra, which have no smearing but converge more slowly with the k-mesh. The density, the spin and orbital moments and the elements' shares have a Gaussian smearing of 0.1 eV. The PAW data and the cutoff, of 429 eV, are the defaults of the DFT code.", "The remaining notes are on the crystal's structure and ground state.", "The magnetic order is undecided, since the lowest states are too close to rank with confidence. DFT often gives a metal weak moments that the real one lacks, so this one's may not be real.", "The energy above the hull isn't given."]}, "run_times": {"this_property": ["r²SCAN single point (8 atoms, 400 k-points, spin-polarised): 26 s on 4 vCPUs (Intel Xeon).", "NumPy and SciPy, dipolar sum over the spin density: 4 s on 4 vCPUs (Intel Xeon).", "r²SCAN single point with force-theorem magnetic anisotropy, continued from the converged state (8 atoms, 400 k-points, 3,200-point k-mesh for the non-self-consistent bands, spin-polarised): 5.4 min on 4 vCPUs (Intel Xeon).", "Together these used 24 vCPU-minutes."]}}